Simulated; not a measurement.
{"formula": "TbB4", "space_group": "P4/mbm", "property": "the elastic constants, and the bulk, shear and Young's moduli", "method": {"name": "small strains, starting from the crystal as relaxed in r²SCAN+rVV10", "program": "our DFT code", "run_in": "r²SCAN+rVV10", "as_run": ["Our DFT code strained the relaxed crystal, in r²SCAN+rVV10."], "in_general": "The cell is strained slightly along each independent direction, its atoms are relaxed, and the elastic constants are read from the stresses, in the ground state's own method and magnetic order. The moduli are Hill's means for a dense polycrystal at 0 K. They say how a perfect crystal gives at first, and nothing of when it yields or breaks. Our DFT code, VASP or ABINIT gives the forces and stresses, and our own scripts fit the constants to them. Outside our DFT code they also relax the atoms, and they correct VASP's stress for its cutoff.", "caveats": ["Our PAW files hold the 4f electrons of Tb in the core, as those of a trivalent ion, so its 4f moments and levels are left out unless a method treats that shell by name."]}, "notes": ["Our DFT code strained the relaxed crystal, in r²SCAN+rVV10."], "values": {"bulk_modulus_in_GPa": 189, "shear_modulus_in_GPa": 156, "Young's_modulus_in_GPa": 366}, "structure": {"cell": {"a": 7.1, "c": 4.017}, "sites": [["Tb", "4g", 0.1822, 0.6822, 0], ["B", "4e", 0, 0, 0.2032], ["B", "4h", 0.4127, 0.9127, 0.5], ["B", "8j", 0.0387, 0.1757, 0.5]], "relaxed_in": "r²SCAN+rVV10", "starting_structure": "a measured one from the Crystallography Open Database"}, "notes_on_the_results": {"notes": ["Elastic constants in GPa (atoms relaxed under strains of about 2%, x along a and y in the plane of a and b): C₁₁ = 470, C₁₂ = 76.7, C₁₃ = 35.6, C₃₃ = 463, C₄₄ = 121, C₆₆ = 143.", "A polycrystal, by Hill's mean: bulk modulus 189 GPa, shear modulus 156 GPa, Young's modulus 366 GPa, Poisson's ratio 0.18."]}, "run_times": {"this_calculation": ["Our DFT code, r²SCAN+rVV10 relaxation in a fixed cell for the elastic constants, 4 runs (20 atoms, 1,700 k-points): from 95 s (5 steps) to 7.0 min (6 steps) on 16 vCPUs, summing to 17 min."]}}